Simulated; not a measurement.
{"formula": "Li3Y3HfSe8", "space_group": "R-3m", "property": "spin–orbit splittings at the band edges", "method": {"name": "r²SCAN with spin–orbit coupling", "program": "dft", "known_error": "In our tests on 11 semiconductors with no atom heavier than tellurium, r²SCAN's split-off energies were typically 5% under the measured ones (in Carrier and Wei, arXiv:cond-mat/0403409), while its gaps are usually too narrow, and its spin splittings have had only one test against measurement (Sakano et al., arXiv:1205.3005)."}, "notes": ["The bands, and so the gap, were made self-consistent with spin–orbit coupling, with no atom moved.", "The crystal has an inversion, which with time reversal keeps every level twofold, so no band's spins are split.", "The remaining notes are on the crystal's structure and ground state.", "The gap in r²SCAN is typically 20 to 30% too narrow, by our tests.", "With spin–orbit coupling a gap in r²SCAN is usually too narrow, so it needn't be nearer the real one than the gap without."], "values": {"r²SCAN_gap_without_the_coupling_eV": 1.69, "r²SCAN_gap_with_the_coupling_eV": 1.57, "valence_top_at": "Γ", "conduction_bottom_at": "Γ", "valence_spin_splitting_meV": 0, "valence_spin_splitting_coefficient_α_eV_Å": 0, "conduction_split_off_energy_eV": 0.075, "conduction_spin_splitting_meV": 0, "conduction_spin_splitting_coefficient_α_eV_Å": 0}, "structure": {"cell": {"a": 8.045, "c": 19.443}, "sites": [["Li", "9d", 0.5, 0, 0.5], ["Y", "9e", 0.5, 0, 0], ["Hf", "3a", 0, 0, 0], ["Se", "6c", 0, 0, 0.249], ["Se", "18h", 0.1577, 0.8423, 0.0807]], "relaxed_in": "r²SCAN", "starting_structure": "a calculated one from the Alexandria database"}, "ground_state": {"method": "r²SCAN", "program": "dft", "energy_above_hull_meV_per_atom": 3, "magnetic_order": "none"}, "notes_on_the_results": {"notes": ["Without the coupling, the conduction edge at Γ has three levels within 148 meV. With it, the second pair of levels there lies 139 meV higher than the first, and the third 182 meV higher. That fits one threefold level which the crystal field has split, with a split-off energy of 75 meV, though the levels' orbitals weren't examined.", "Without the coupling, the valence edge isn't a threefold level that lies clear of the other bands, so it gets no split-off energy."]}, "run_times": {"this_property": ["r²SCAN+SOC single point with band energies (15 atoms, 3×3×3 k-mesh, with a search for the band edges over many further k-points): 9 s on 16 vCPUs (Intel Xeon)."]}}